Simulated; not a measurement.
{"material": "amorphous Zr₁O₁.₂₂N₀.₅₂ on Si₃Ge", "family": "amorphous insulators on silicon, germanium and other cubic channels", "design": {"channel": "Si3Ge", "host": "Zr", "guest": null, "share": 0.2, "nitrogen": 0.3}, "what": "one periodic stack of amorphous Zr₁O₁.₂₂N₀.₅₂ and Si₃Ge(001), with two interfaces", "formula": "Zr42Ge24N26O61Si64", "method": "A stack is periodic, with two abrupt interfaces on Si₃Ge(001), and has no native oxide, interlayer, hydrogen or fixed charge. The insulator has just enough extra anions to take the electrons of the faces' cut bonds. The channel is an unstrained, ordered cell of eight atoms, and not a random alloy. The insulator was melted and quenched between the faces by the learned potential PET-MAD, with every mass set to 25 u, under restraints that keep the channel whole, its back bonds free of anions, the anions apart and the film unpolarised. Then r²SCAN relaxed it for up to about eight steps at one k-point, with the channel's inner planes held, and lined up the two sides by the potentials at their atoms. The insulator's edges are medians over 6 cells of the glass alone, which PET-MAD quenched and r²SCAN relaxed. They are from PBE0 with 1/ε∞ of exact exchange, in one snapshot of PET-MAD's zero-point and 300 K vibrations. The channel's edges are HSE06's at r²SCAN's lattice, with the valence edge raised as spin–orbit coupling raises r²SCAN's. The code is our DFT code, but for the channel's lattice and spin–orbit shift and the glass's ε∞, which are VASP's.", "check_against_measurements": {"summary": "This method failed its check, against internal photoemission from one group on 12 channels and photoemission from seven groups on silicon. Between channels, a change in the insulator's conduction edge over the channel's valence edge was 0.68 eV off (root mean square), where 0.5 was allowed and predicting no change gives 0.70. A change of insulator was 0.69 eV off for electrons, against 0.64, and 0.87 for holes, against 0.92. Without silica, both were about twice as far off as predicting no change. Against internal photoemission, the conduction edges of insulators other than silica lay 0.5 eV too low on silicon, on average, and 0.5 eV too high on germanium. Barriers for holes were 0.7 eV too high on average, and Al₂O₃'s and HfO₂'s on silicon 0.9 to 2.3 eV too high. Nine of the alloy channels weren't compared, SiGe among them. The channel's gap, which the barrier for electrons subtracts, is unchecked, as are the density, the permittivity and the bonds.", "properties": {}}, "caveats": ["The potential feels no long-range field, and it sets where the ions near the interface end up, and so the interface's dipole. Melting eight pairs again in r²SCAN moved their mean barriers by up to 0.7 eV, and the standard errors leave that out.", "A stack has a gap if r²SCAN gives it over 0.3 eV at its one k-point. The others are averaged in, and the mean is unsound if they are the majority.", "By our own rule, a cell is partly crystallised if its cations' strongest Bragg peak is over half a perfect crystal's. Glassy ones have 0.15 to 0.4 of it, and some lie between.", "The hybrid's gaps of these glasses can miss those of real films by about 2 eV either way. Silica's is 9.9 eV against a measured 8.9 (Afanas'ev and Stesmans, 2000)."], "against_photoemission": "This very pair wasn't compared. In the check's ZrO₂ on Si, the insulator's conduction edge over the channel's valence edge is 0.57 eV below the median of 3 series of measurements (whose values span 1.0 eV), and the barrier for holes is 0.30 eV above the median of 3 series of measurements (whose values span 0.6 eV). Nitrogen moves the valence edge, and this design may miss by another amount.", "this_stack": {"electron_barrier_ev": null, "hole_barrier_ev": null, "r2scan_gap_at_one_k_point_ev": 0.048}, "mean_of_all_stacks": {"electron_barrier_ev": null, "hole_barrier_ev": null, "percent_with_a_gap": 80.0}, "partly_crystallised": false, "strongest_bragg_peak_of_the_cations": 0.253, "mean_atom_of_the_channel_faces": {"bonds_to_insulator_anions": 1.875, "bonds_to_insulator_cations": 0.0, "bonds_along_the_face": 0.125, "share_with_under_four_bonds": 0.0}, "largest_force_left_ev_angstrom": 0.102, "quench_ps": 13.8, "structure_from_learned_potential": {"lattice_angstrom": [[10.99, 0.0, 0.0], [0.0, 10.99, 0.0], [0.0, 0.0, 29.748]], "sites_fractional": [["Si", 0.9776, 0.9833, 0.4571], ["Si", 0.2983, 0.2625, 0.4707], ["Si", 0.0216, 0.5176, 0.4639], ["Si", 0.2352, 0.7303, 0.4708], ["Si", 0.5419, 0.0153, 0.4628], ["Si", 0.7344, 0.2236, 0.4619], ["Si", 0.48, 0.4973, 0.4742], ["Si", 0.7919, 0.7668, 0.4639], ["Ge", 0.1326, 0.361, 0.4243], ["Si", 0.3953, 0.1271, 0.419], ["Ge", 0.1335, 0.8734, 0.4199], ["Si", 0.3796, 0.6294, 0.4218], ["Ge", 0.624, 0.3831, 0.424], ["Si", 0.8719, 0.1241, 0.4127], ["Ge", 0.6377, 0.8664, 0.4177], ["Si", 0.8865, 0.6248, 0.4163], ["Si", 0.0032, 0.2507, 0.3712], ["Ge", 0.2576, 0.0054, 0.3725], ["Si", 0.0068, 0.7518, 0.37], ["Ge", 0.2514, 0.4996, 0.3734], ["Si", 0.5058, 0.2572, 0.3713], ["Ge", 0.7494, 0.9981, 0.3674], ["Si", 0.5007, 0.7488, 0.3721], ["Ge", 0.7509, 0.5017, 0.3721], ["Si", 0.1236, 0.1264, 0.3233], ["Si", 0.3764, 0.3736, 0.3233], ["Si", 0.1236, 0.6264, 0.3233], ["Si", 0.3764, 0.8736, 0.3233], ["Si", 0.6236, 0.1264, 0.3233], ["Si", 0.8764, 0.3736, 0.3233], ["Si", 0.6236, 0.6264, 0.3233], ["Si", 0.8764, 0.8736, 0.3233], ["Si", 0.9986, 0.0014, 0.2781], ["Si", 0.2514, 0.2486, 0.2781], ["Si", 0.9986, 0.5014, 0.2781], ["Si", 0.2514, 0.7486, 0.2781], ["Si", 0.4986, 0.0014, 0.2781], ["Si", 0.7514, 0.2486, 0.2781], ["Si", 0.4986, 0.5014, 0.2781], ["Si", 0.7514, 0.7486, 0.2781], ["Ge", 0.1236, 0.3736, 0.2319], ["Si", 0.3764, 0.1264, 0.2319], ["Ge", 0.1236, 0.8736, 0.2319], ["Si", 0.3764, 0.6264, 0.2319], ["Ge", 0.6236, 0.3736, 0.2319], ["Si", 0.8764, 0.1264, 0.2319], ["Ge", 0.6236, 0.8736, 0.2319], ["Si", 0.8764, 0.6264, 0.2319], ["Si", 0.9986, 0.2486, 0.1847], ["Ge", 0.2514, 0.0014, 0.1847], ["Si", 0.9986, 0.7486, 0.1847], ["Ge", 0.2514, 0.5014, 0.1847], ["Si", 0.4986, 0.2486, 0.1847], ["Ge", 0.7514, 0.0014, 0.1847], ["Si", 0.4986, 0.7486, 0.1847], ["Ge", 0.7514, 0.5014, 0.1847], ["Si", 0.1236, 0.1264, 0.1385], ["Si", 0.3764, 0.3736, 0.1385], ["Si", 0.1236, 0.6264, 0.1385], ["Si", 0.3764, 0.8736, 0.1385], ["Si", 0.6236, 0.1264, 0.1385], ["Si", 0.8764, 0.3736, 0.1385], ["Si", 0.6236, 0.6264, 0.1385], ["Si", 0.8764, 0.8736, 0.1385], ["Si", 0.9978, 0.0029, 0.0935], ["Si", 0.2504, 0.2507, 0.0888], ["Si", 0.0005, 0.5014, 0.093], ["Si", 0.2476, 0.7518, 0.0942], ["Si", 0.4952, 0.0007, 0.0916], ["Si", 0.7504, 0.2537, 0.0952], ["Si", 0.4953, 0.5033, 0.0924], ["Si", 0.7503, 0.7491, 0.092], ["Ge", 0.1207, 0.3812, 0.0428], ["Si", 0.3743, 0.1221, 0.0407], ["Ge", 0.1129, 0.8677, 0.0481], ["Si", 0.3709, 0.6319, 0.0478], ["Ge", 0.6225, 0.3751, 0.0475], ["Si", 0.8746, 0.1319, 0.05], ["Ge", 0.6209, 0.8708, 0.0451], ["Si", 0.8793, 0.6277, 0.0468], ["Si", 0.9791, 0.2615, 0.9987], ["Ge", 0.2588, 0.9636, 0.9966], ["Si", 0.994, 0.7461, 0.9954], ["Ge", 0.2183, 0.548, 0.9966], ["Si", 0.545, 0.2112, 0.0033], ["Ge", 0.7096, 0.0472, 0.007], ["Si", 0.481, 0.7583, 0.9985], ["Ge", 0.7805, 0.4767, 0.9997], ["N", 0.7951, 0.7381, 0.7811], ["O", 0.8564, 0.7461, 0.6058], ["O", 0.6349, 0.9397, 0.7656], ["N", 0.2013, 0.0751, 0.7272], ["O", 0.5998, 0.7603, 0.5875], ["Zr", 0.9339, 0.6805, 0.8237], ["Zr", 0.6282, 0.7963, 0.8185], ["O", 0.8131, 0.2697, 0.5074], ["N", 0.9205, 0.0294, 0.7582], ["Zr", 0.7384, 0.6462, 0.5746], ["N", 0.2744, 0.7335, 0.531], ["N", 0.7548, 0.0469, 0.9471], ["O", 0.2075, 0.8755, 0.6724], ["Zr", 0.1886, 0.6731, 0.7574], ["O", 0.6424, 0.5098, 0.6086], ["O", 0.9615, 0.057, 0.8805], ["Zr", 0.2477, 0.2904, 0.5866], ["N", 0.9369, 0.8274, 0.9519], ["N", 0.9412, 0.8089, 0.6869], ["O", 0.4067, 0.8765, 0.592], ["O", 0.4261, 0.185, 0.8364], ["N", 0.7508, 0.2777, 0.5972], ["O", 0.0398, 0.6184, 0.8825], ["Zr", 0.4559, 0.2954, 0.8889], ["O", 0.305, 0.8367, 0.7668], ["Zr", 0.2896, 0.4325, 0.6988], ["O", 0.117, 0.6745, 0.6069], ["Zr", 0.6267, 0.6115, 0.9034], ["O", 0.2939, 0.498, 0.9474], ["O", 0.2721, 0.4675, 0.5641], ["O", 0.6431, 0.2097, 0.8654], ["O", 0.9647, 0.8374, 0.8588], ["N", 0.5496, 0.6692, 0.7693], ["Zr", 0.1057, 0.8131, 0.9124], ["O", 0.4764, 0.0431, 0.6704], ["O", 0.3667, 0.4403, 0.8608], ["O", 0.4329, 0.2976, 0.6862], ["O", 0.8773, 0.3279, 0.7792], ["O", 0.5453, 0.6818, 0.9585], ["Zr", 0.3552, 0.9621, 0.7195], ["O", 0.9513, 0.279, 0.6947], ["O", 0.5034, 0.6763, 0.8556], ["N", 0.2676, 0.6308, 0.8188], ["O", 0.2355, 0.9774, 0.5556], ["O", 0.8762, 0.043, 0.5738], ["Zr", 0.5612, 0.3237, 0.7368], ["N", 0.4716, 0.9324, 0.505], ["Zr", 0.8292, 0.9235, 0.9008], ["Zr", 0.4902, 0.6518, 0.6972], ["Zr", 0.0099, 0.4335, 0.7372], ["O", 0.8812, 0.5025, 0.6045], ["O", 0.4307, 0.0907, 0.761], ["Zr", 0.4617, 0.7632, 0.5359], ["N", 0.5775, 0.0557, 0.5902], ["N", 0.8605, 0.5179, 0.6992], ["Zr", 0.752, 0.4107, 0.6547], ["N", 0.6386, 0.1197, 0.489], ["Zr", 0.0574, 0.933, 0.7188], ["O", 0.19, 0.3538, 0.6461], ["Zr", 0.5475, 0.1955, 0.6417], ["Zr", 0.7186, 0.5953, 0.7434], ["Zr", 0.724, 0.13, 0.5562], ["Zr", 0.1513, 0.5918, 0.5476], ["Zr", 0.1324, 0.2017, 0.8979], ["O", 0.9962, 0.0503, 0.6657], ["N", 0.1505, 0.1537, 0.8283], ["Zr", 0.0394, 0.0019, 0.8227], ["N", 0.1702, 0.3229, 0.7364], ["Zr", 0.7663, 0.8658, 0.7266], ["O", 0.064, 0.8185, 0.7754], ["Zr", 0.5689, 0.0725, 0.8161], ["Zr", 0.8335, 0.1874, 0.7371], ["Zr", 0.43, 0.5441, 0.7998], ["Zr", 0.7335, 0.2214, 0.9272], ["Zr", 0.2769, 0.2009, 0.7801], ["O", 0.0468, 0.2612, 0.5697], ["N", 0.5594, 0.2624, 0.9502], ["O", 0.2768, 0.196, 0.521], ["O", 0.7327, 0.963, 0.6628], ["Zr", 0.0727, 0.069, 0.5619], ["O", 0.1999, 0.131, 0.6178], ["O", 0.8824, 0.8806, 0.4783], ["O", 0.3875, 0.3791, 0.4832], ["N", 0.1264, 0.6233, 0.4787], ["O", 0.0518, 0.1896, 0.9603], ["O", 0.3857, 0.8626, 0.9832], ["Zr", 0.4664, 0.4735, 0.5871], ["N", 0.1079, 0.6577, 0.9735], ["O", 0.4388, 0.819, 0.6793], ["O", 0.4786, 0.9137, 0.8352], ["N", 0.3465, 0.582, 0.735], ["O", 0.6374, 0.4484, 0.7837], ["O", 0.0956, 0.3884, 0.8953], ["O", 0.8541, 0.3123, 0.8828], ["O", 0.1861, 0.9617, 0.9439], ["O", 0.1838, 0.9051, 0.8539], ["O", 0.2679, 0.7225, 0.9004], ["O", 0.0371, 0.0603, 0.4978], ["Zr", 0.894, 0.9212, 0.6306], ["O", 0.7527, 0.6997, 0.5108], ["Zr", 0.9743, 0.6353, 0.6598], ["O", 0.2998, 0.2271, 0.9148], ["Zr", 0.5668, 0.8981, 0.6381], ["N", 0.4362, 0.287, 0.5923], ["O", 0.732, 0.7458, 0.878], ["O", 0.4027, 0.5472, 0.6441], ["O", 0.6717, 0.2094, 0.7795], ["N", 0.6867, 0.2485, 0.6892], ["Zr", 0.1196, 0.1958, 0.6798], ["Zr", 0.3298, 0.8039, 0.8401], ["Zr", 0.928, 0.4715, 0.9052], ["O", 0.9841, 0.4873, 0.5188], ["O", 0.7074, 0.9677, 0.8487], ["O", 0.7744, 0.548, 0.9436], ["N", 0.869, 0.3507, 0.973], ["O", 0.0362, 0.5667, 0.7862], ["N", 0.6716, 0.7313, 0.694], ["N", 0.5091, 0.5694, 0.5253], ["Zr", 0.2177, 0.8391, 0.606], ["O", 0.6064, 0.4804, 0.6985], ["N", 0.1123, 0.5648, 0.7001], ["Zr", 0.2253, 0.5408, 0.8864], ["O", 0.6097, 0.4396, 0.8775], ["Zr", 0.8965, 0.3558, 0.5608], ["Zr", 0.7373, 0.3514, 0.8299], ["Zr", 0.4062, 0.0467, 0.5532], ["O", 0.8352, 0.5254, 0.8476], ["O", 0.0524, 0.905, 0.5935], ["O", 0.3988, 0.3645, 0.7703]]}, "structure_after_r2scan": {"lattice_angstrom": [[10.99, 0.0, 0.0], [0.0, 10.99, 0.0], [0.0, 0.0, 29.748]], "sites_fractional": [["Si", 0.9743, 0.9837, 0.4575], ["Si", 0.2959, 0.2612, 0.4689], ["Si", 0.0158, 0.5164, 0.4622], ["Si", 0.2288, 0.7268, 0.4698], ["Si", 0.5359, 0.0141, 0.4618], ["Si", 0.7308, 0.2222, 0.4613], ["Si", 0.4758, 0.4981, 0.4728], ["Si", 0.7878, 0.7637, 0.4626], ["Ge", 0.1283, 0.3589, 0.4237], ["Si", 0.3918, 0.1261, 0.4174], ["Ge", 0.1313, 0.8751, 0.4196], ["Si", 0.376, 0.6297, 0.42], ["Ge", 0.6224, 0.3833, 0.4229], ["Si", 0.8705, 0.1246, 0.4124], ["Ge", 0.6331, 0.8645, 0.4171], ["Si", 0.8819, 0.6233, 0.4144], ["Si", 0.0018, 0.2492, 0.3707], ["Ge", 0.2556, 0.0045, 0.3716], ["Si", 0.0056, 0.7514, 0.3703], ["Ge", 0.2488, 0.4981, 0.3734], ["Si", 0.5046, 0.2564, 0.371], ["Ge", 0.7483, 0.9971, 0.3678], ["Si", 0.4987, 0.7474, 0.371], ["Ge", 0.7489, 0.5006, 0.3707], ["Si", 0.1236, 0.1264, 0.3233], ["Si", 0.3764, 0.3736, 0.3233], ["Si", 0.1236, 0.6264, 0.3233], ["Si", 0.3764, 0.8736, 0.3233], ["Si", 0.6236, 0.1264, 0.3233], ["Si", 0.8764, 0.3736, 0.3233], ["Si", 0.6236, 0.6264, 0.3233], ["Si", 0.8764, 0.8736, 0.3233], ["Si", 0.9986, 0.0014, 0.2781], ["Si", 0.2514, 0.2486, 0.2781], ["Si", 0.9986, 0.5014, 0.2781], ["Si", 0.2514, 0.7486, 0.2781], ["Si", 0.4986, 0.0014, 0.2781], ["Si", 0.7514, 0.2486, 0.2781], ["Si", 0.4986, 0.5014, 0.2781], ["Si", 0.7514, 0.7486, 0.2781], ["Ge", 0.1236, 0.3736, 0.2319], ["Si", 0.3764, 0.1264, 0.2319], ["Ge", 0.1236, 0.8736, 0.2319], ["Si", 0.3764, 0.6264, 0.2319], ["Ge", 0.6236, 0.3736, 0.2319], ["Si", 0.8764, 0.1264, 0.2319], ["Ge", 0.6236, 0.8736, 0.2319], ["Si", 0.8764, 0.6264, 0.2319], ["Si", 0.9986, 0.2486, 0.1847], ["Ge", 0.2514, 0.0014, 0.1847], ["Si", 0.9986, 0.7486, 0.1847], ["Ge", 0.2514, 0.5014, 0.1847], ["Si", 0.4986, 0.2486, 0.1847], ["Ge", 0.7514, 0.0014, 0.1847], ["Si", 0.4986, 0.7486, 0.1847], ["Ge", 0.7514, 0.5014, 0.1847], ["Si", 0.1236, 0.1264, 0.1385], ["Si", 0.3764, 0.3736, 0.1385], ["Si", 0.1236, 0.6264, 0.1385], ["Si", 0.3764, 0.8736, 0.1385], ["Si", 0.6236, 0.1264, 0.1385], ["Si", 0.8764, 0.3736, 0.1385], ["Si", 0.6236, 0.6264, 0.1385], ["Si", 0.8764, 0.8736, 0.1385], ["Si", 0.9972, 0.0033, 0.0935], ["Si", 0.2485, 0.2512, 0.0888], ["Si", 0.9999, 0.5016, 0.0927], ["Si", 0.2463, 0.7519, 0.0935], ["Si", 0.4939, 0.9996, 0.0917], ["Si", 0.7499, 0.2543, 0.0949], ["Si", 0.4949, 0.5036, 0.0921], ["Si", 0.7478, 0.75, 0.0918], ["Ge", 0.1174, 0.3792, 0.0415], ["Si", 0.3712, 0.1205, 0.0412], ["Ge", 0.1103, 0.8676, 0.0469], ["Si", 0.3689, 0.6298, 0.0468], ["Ge", 0.6183, 0.3723, 0.0467], ["Si", 0.8716, 0.129, 0.0496], ["Ge", 0.6172, 0.8699, 0.0442], ["Si", 0.8744, 0.6254, 0.0468], ["Si", 0.9745, 0.2567, 0.9985], ["Ge", 0.2579, 0.9628, 0.9953], ["Si", 0.9893, 0.7424, 0.9951], ["Ge", 0.2159, 0.5475, 0.9955], ["Si", 0.5396, 0.2079, 0.003], ["Ge", 0.7063, 0.046, 0.0064], ["Si", 0.4768, 0.7575, 0.9974], ["Ge", 0.7765, 0.4732, 0.9994], ["N", 0.7869, 0.732, 0.7799], ["O", 0.8486, 0.7412, 0.6034], ["O", 0.6259, 0.9336, 0.765], ["N", 0.1929, 0.0728, 0.7246], ["O", 0.5939, 0.7612, 0.5848], ["Zr", 0.9102, 0.6647, 0.8292], ["Zr", 0.62, 0.7913, 0.8183], ["O", 0.8053, 0.2704, 0.5063], ["N", 0.9048, 0.0224, 0.7535], ["Zr", 0.7298, 0.6423, 0.5735], ["N", 0.2678, 0.7284, 0.528], ["N", 0.7467, 0.0392, 0.9455], ["O", 0.2001, 0.8715, 0.671], ["Zr", 0.1782, 0.6731, 0.758], ["O", 0.6357, 0.5044, 0.6063], ["O", 0.9615, 0.0421, 0.8805], ["Zr", 0.2398, 0.2898, 0.586], ["N", 0.9322, 0.821, 0.9507], ["N", 0.9332, 0.8055, 0.6847], ["O", 0.3969, 0.8723, 0.5897], ["O", 0.4148, 0.1807, 0.8332], ["N", 0.7473, 0.2742, 0.5962], ["O", 0.0267, 0.5998, 0.8838], ["Zr", 0.443, 0.2867, 0.888], ["O", 0.3039, 0.8308, 0.7663], ["Zr", 0.2779, 0.4301, 0.7], ["O", 0.1132, 0.6686, 0.6054], ["Zr", 0.6196, 0.6025, 0.9028], ["O", 0.2844, 0.4904, 0.9457], ["O", 0.262, 0.4645, 0.5605], ["O", 0.6284, 0.2005, 0.8656], ["O", 0.9603, 0.8247, 0.8579], ["N", 0.5414, 0.6627, 0.769], ["Zr", 0.1018, 0.8112, 0.9127], ["O", 0.4639, 0.0386, 0.6679], ["O", 0.3533, 0.4307, 0.8585], ["O", 0.4223, 0.2937, 0.6848], ["O", 0.865, 0.3251, 0.7784], ["O", 0.5413, 0.6826, 0.9569], ["Zr", 0.347, 0.9566, 0.7188], ["O", 0.9398, 0.2764, 0.6935], ["O", 0.4954, 0.6716, 0.8553], ["N", 0.2555, 0.6251, 0.8184], ["O", 0.2235, 0.9733, 0.5541], ["O", 0.8635, 0.036, 0.5721], ["Zr", 0.5493, 0.317, 0.7363], ["N", 0.4614, 0.9322, 0.5031], ["Zr", 0.8249, 0.9167, 0.9003], ["Zr", 0.4827, 0.6503, 0.6976], ["Zr", 0.9985, 0.4303, 0.7382], ["O", 0.8769, 0.4995, 0.6035], ["O", 0.4238, 0.0882, 0.7583], ["Zr", 0.4555, 0.7634, 0.5345], ["N", 0.5652, 0.0547, 0.5881], ["N", 0.8524, 0.5138, 0.6977], ["Zr", 0.7437, 0.4067, 0.6545], ["N", 0.6351, 0.1171, 0.4857], ["Zr", 0.0476, 0.9334, 0.7155], ["O", 0.1823, 0.3514, 0.6451], ["Zr", 0.5341, 0.1922, 0.6415], ["Zr", 0.7093, 0.5911, 0.7426], ["Zr", 0.7137, 0.1284, 0.5559], ["Zr", 0.1413, 0.5892, 0.5458], ["Zr", 0.1238, 0.1818, 0.8979], ["O", 0.9887, 0.0492, 0.6603], ["N", 0.1405, 0.1413, 0.8258], ["Zr", 0.0342, 0.9883, 0.8203], ["N", 0.1571, 0.3185, 0.7354], ["Zr", 0.7606, 0.8624, 0.7276], ["O", 0.0673, 0.8311, 0.772], ["Zr", 0.5586, 0.0661, 0.8156], ["Zr", 0.821, 0.1847, 0.736], ["Zr", 0.4201, 0.5376, 0.7988], ["Zr", 0.7205, 0.2141, 0.9281], ["Zr", 0.2665, 0.1948, 0.7788], ["O", 0.041, 0.2584, 0.568], ["N", 0.5458, 0.256, 0.9491], ["O", 0.2778, 0.1943, 0.5184], ["O", 0.7219, 0.9569, 0.6617], ["Zr", 0.061, 0.0644, 0.5639], ["O", 0.1935, 0.1285, 0.6153], ["O", 0.8789, 0.8777, 0.4752], ["O", 0.3831, 0.3798, 0.4787], ["N", 0.1168, 0.6247, 0.4752], ["O", 0.0447, 0.1817, 0.9604], ["O", 0.3823, 0.8614, 0.9804], ["Zr", 0.4573, 0.4739, 0.5864], ["N", 0.1076, 0.6605, 0.9735], ["O", 0.4305, 0.8155, 0.6774], ["O", 0.4704, 0.9086, 0.8344], ["N", 0.3359, 0.5807, 0.7346], ["O", 0.6239, 0.4407, 0.7831], ["O", 0.0869, 0.37, 0.8936], ["O", 0.8416, 0.2945, 0.8819], ["O", 0.1822, 0.9619, 0.9423], ["O", 0.1784, 0.8981, 0.8535], ["O", 0.2577, 0.7134, 0.8995], ["O", 0.0313, 0.0599, 0.4984], ["Zr", 0.8819, 0.9142, 0.6289], ["O", 0.7489, 0.6947, 0.5087], ["Zr", 0.968, 0.6295, 0.6595], ["O", 0.2917, 0.2107, 0.913], ["Zr", 0.5574, 0.8947, 0.6371], ["N", 0.4292, 0.2887, 0.5908], ["O", 0.7316, 0.7302, 0.8742], ["O", 0.395, 0.5496, 0.6423], ["O", 0.6611, 0.2027, 0.7788], ["N", 0.6748, 0.2451, 0.6879], ["Zr", 0.1086, 0.1953, 0.6785], ["Zr", 0.3239, 0.7963, 0.8407], ["Zr", 0.9207, 0.4491, 0.9058], ["O", 0.9792, 0.4838, 0.5161], ["O", 0.7005, 0.9584, 0.8484], ["O", 0.7655, 0.54, 0.9426], ["N", 0.8662, 0.3473, 0.9719], ["O", 0.0173, 0.5699, 0.7857], ["N", 0.6646, 0.7243, 0.6929], ["N", 0.5032, 0.5697, 0.5233], ["Zr", 0.2087, 0.8347, 0.6058], ["O", 0.5972, 0.4755, 0.6973], ["N", 0.1039, 0.5594, 0.7001], ["Zr", 0.2134, 0.5307, 0.8852], ["O", 0.5958, 0.432, 0.8768], ["Zr", 0.89, 0.3535, 0.5606], ["Zr", 0.7229, 0.3426, 0.8301], ["Zr", 0.3925, 0.0443, 0.5519], ["O", 0.8202, 0.5082, 0.8491], ["O", 0.0423, 0.8966, 0.5921], ["O", 0.3842, 0.3621, 0.767]]}, "definitions": "The barrier for holes is the channel's valence edge less the insulator's, and that for electrons is the insulator's conduction edge less the channel's. By our own rule, the glass's valence edge passes over one filled level for every 20 anions, which in oxides usually puts it 0.2 to 0.7 eV under the highest, and with nitrogen can put it further. Its conduction edge passes over up to as many empty levels that are spread over fewer than ten atoms.", "notes_on_the_results": {"why_null": "On silicon, melts by this potential put the conduction edges of Al₂O₃, AlN and ZrO₂ 0.9 to 1.7 eV below those from internal photoemission. Si₃Ge wasn't compared, but its faces are mostly silicon, so its barriers are left null too where the cations are mostly Al or mostly Zr."}, "run_times": ["r²SCAN and HSE06 on the channel's crystal in our DFT code (8 atoms): 120 s on 16 vCPUs (Intel Xeon).", "melt, quench and vibrations of the glass with PET-MAD, 6 runs (104 atoms): 971 to 1,063 s each on 4 vCPUs (Intel Xeon).", "r²SCAN relaxation of the glass in our DFT code, 6 runs (104 atoms): 170 to 737 s each on 16 vCPUs (AMD EPYC, Intel Xeon).", "levels of the glass in our DFT code, once with HSE06 and twice with dielectric-dependent PBE0, 6 runs (104 atoms): 196 to 288 s each on 16 vCPUs (AMD EPYC).", "melt and quench of the insulator on the channel with PET-MAD, 10 runs (217 atoms): 810 to 1,331 s each on 16 vCPUs (AMD EPYC, Intel Xeon).", "r²SCAN relaxation of the stack in our DFT code, 10 runs (217 atoms): 158 to 389 s each on 16 vCPUs (AMD EPYC, Intel Xeon)."]}